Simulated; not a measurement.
{"material": "amorphous SiO₂/largely crystalline HfO₂ with an oxide layer of 75% C and 25% Ag", "family": "dipole layers between amorphous silica and largely crystalline hafnia", "design": {"dopant": "C", "codopant": "Ag", "share": 25}, "added_cations_1e14_per_cm2": {"Ag": 1.81, "C": 5.44}, "method": "Learned potentials made this structure. NEP89 quenched the two films, and PET-MAD relaxed them, and then, with every mass set to 25 u, melted the middle of the stack at 5000 K, held it at 3200 K for 4.5 ps, cooled it to 1400 K in 9 ps and then to 100 K, and relaxed it. r²SCAN at 500 eV (PAW, Γ point, dipole correction) then relaxed it for up to 12 steps, towards 0.12 eV/Å. Atoms tagged 0 stayed where the potentials put them, and those tagged 2 moved as one body. The undoped stacks' and crystalline oxides' values were calculated beforehand in the DFT code, with the same PAW files. A threshold shift is the vacuum step of a blank, which is the same stack with a layer of HfO₂, less this stack's. In trials with C alone, no chain of bonds joined the silica to the hafnia in 12 of 16 cells. The shift of such a cell is that of two separate faces with the oxide between them, and not of a bonded gate stack. About half of the carbon was free CO₂.", "check_against_measurements": "This method missed its check: for six elements, differences between mean shifts were 0.32 V off, where 0.25 was allowed and predicting no change gives 0.44. That supports a large change's direction, and not its size. The other quantities are unchecked. No measured shift was compared for Ag. No measured shift was compared for C.", "limits": "There is no silicon channel, gate metal or fixed charge, and the layer was put at the interface by hand. The potentials have no explicit long-range electrostatics. PET-MAD's energies favour large dipoles more than r²SCAN's do, so it probably exaggerates differences between layers. The slab's free faces can set its gap. The melt's height is fixed by an assumed volume for each oxide, which the added thickness mostly repeats.", "note": "This is one small glass. Its step scatters from glass to glass by 0.6 to 1.2 V, depending on the layer, so only the mean of many is a prediction. A state's shares are as the DFT code divides it among the atoms, and another division would give other shares.", "zero_of_the_shifts": "The blank only adds HfO₂ to HfO₂, which should shift nothing, yet its vacuum step lies 0.26 ± 0.05 V from that of the stack with no layer, for an unknown cause. So the zero of these shifts is unsure by about that much, and those from the blank were mostly more negative than the measured ones.", "threshold_shift_of_all_cells_V": {"mean": -0.97, "standard_error": 0.121, "cells": 117, "mean_from_the_stack_with_no_layer": -0.696}, "r2SCAN": {"vacuum_step_hafnia_less_silica_eV": 0.068, "slab_gap_eV": 3.174, "highest_filled_state_shares": {"O": 0.58, "Si": 0.0, "Hf": 0.01, "Ag": 0.39, "C": 0.01}, "lowest_empty_state_shares": {"O": 0.62, "Si": 0.17, "Hf": 0.02, "Ag": 0.13, "C": 0.06}, "threshold_shift_V": -1.764, "largest_force_left_eV_per_angstrom": 0.669, "dopants": {"Ag": {"effective_coordination_number": 3.82, "oxygen_bond_angstrom": 2.366, "share_of_its_oxygens_on_Si": 0.14, "share_of_its_oxygens_on_Hf": 0.57}, "C": {"effective_coordination_number": 2.33, "oxygen_bond_angstrom": 1.204, "share_of_its_oxygens_on_Si": 0.0, "share_of_its_oxygens_on_Hf": 0.43}}, "Si_O_Si_bridges": 48, "oxygens_on_one_Si": 0, "O_O_bonds": 0}, "structure_from_the_learned_potentials": {"cell_angstrom": [10.5, 10.5, 30.0], "elements": "O O O O O Si Si O O O O O O O Si O O Si O O O Si Si Si Si O O Si O O O Si O Si O O O O O O O Si O O O Si O Si O O Si Si O O Si O Si O O Si Si O O O Si O Si O O Si O Si O O O O Hf Hf O Hf Hf O O O O O O O O Hf O O Hf Hf O Hf O Hf Hf O O O Hf O Hf Hf O Hf O Hf O O O O Hf O Hf Hf O Hf O Hf O Hf O O O O O O O O O O O O O O O Hf Hf Hf O O O O O Ag C O O O O C O C O C O C C O Ag O O", "tags": "000100001100000111100001011101001111100100100110101111101101001110011110211212212211111222212122211111211222112122121222111211122212112221212112111111111111111111111", "positions_angstrom": [[8.595, 2.858, 5.267], [7.49, 2.323, 7.578], [4.572, 2.184, 7.862], [3.985, 5.97, 13.708], [8.938, 7.068, 8.519], [7.246, 3.088, 6.168], [4.482, 1.883, 6.273], [7.182, 4.684, 6.451], [7.226, 3.666, 11.773], [4.805, 10.306, 10.151], [0.291, 10.341, 7.932], [3.583, 8.041, 5.815], [9.866, 8.601, 6.226], [5.073, 6.066, 6.38], [10.054, 2.414, 5.87], [9.94, 4.488, 11.64], [4.481, 3.778, 12.371], [3.942, 2.697, 9.259], [2.93, 1.378, 9.488], [5.875, 2.416, 5.588], [7.478, 7.368, 6.417], [3.532, 6.531, 6.419], [8.811, 2.454, 8.5], [4.552, 7.134, 12.667], [6.568, 6.095, 6.954], [8.669, 3.69, 9.508], [3.439, 8.301, 12.722], [5.045, 0.216, 11.739], [2.935, 6.519, 7.94], [3.362, 4.216, 9.661], [10.207, 0.818, 5.532], [3.209, 9.513, 6.403], [4.172, 6.222, 11.341], [10.17, 8.616, 11.707], [0.926, 9.373, 12.507], [3.513, 0.218, 12.384], [9.009, 1.141, 9.426], [2.65, 5.409, 5.606], [6.499, 6.269, 8.575], [5.33, 2.774, 10.103], [4.184, 0.282, 6.028], [2.167, 3.931, 6.147], [1.115, 5.687, 9.802], [8.343, 9.506, 8.044], [10.048, 2.59, 7.48], [7.654, 6.861, 9.536], [5.72, 1.575, 12.279], [9.527, 10.202, 8.942], [8.024, 5.881, 10.736], [0.786, 3.398, 5.443], [3.536, 5.073, 12.349], [2.508, 9.457, 12.049], [9.946, 9.314, 10.252], [2.394, 9.388, 10.427], [0.645, 5.557, 11.365], [2.064, 4.099, 7.781], [3.323, 10.251, 9.403], [4.422, 8.736, 16.18], [1.741, 9.798, 5.808], [8.46, 4.35, 10.96], [8.673, 8.107, 7.25], [3.147, 9.31, 8.005], [0.158, 7.06, 11.716], [6.159, 7.355, 12.748], [7.111, 8.446, 11.951], [3.262, 2.797, 5.742], [2.335, 5.307, 8.852], [7.134, 8.168, 10.344], [6.223, 9.743, 12.254], [5.729, 3.036, 11.634], [8.677, 8.612, 12.437], [0.245, 10.005, 6.342], [4.006, 2.731, 24.666], [5.134, 2.743, 21.057], [5.106, 6.188, 21.046], [1.565, 2.73, 24.727], [8.954, 0.988, 20.573], [2.714, 4.479, 24.301], [9.214, 7.979, 22.712], [1.132, 9.738, 19.468], [0.126, 6.229, 23.202], [9.255, 9.734, 24.662], [0.938, 9.189, 16.269], [2.585, 6.115, 20.554], [10.373, 9.734, 21.062], [5.109, 9.779, 21.005], [9.799, 6.353, 15.909], [9.254, 2.734, 24.665], [6.813, 2.731, 24.719], [2.713, 0.979, 24.3], [6.494, 0.982, 22.901], [10.323, 8.052, 19.079], [7.96, 4.481, 24.294], [3.808, 4.45, 20.564], [1.564, 9.728, 24.725], [0.127, 2.731, 23.196], [9.217, 0.988, 22.709], [1.106, 2.596, 19.347], [3.75, 0.972, 20.574], [7.831, 6.199, 20.847], [4.064, 2.126, 15.592], [5.927, 7.217, 16.821], [2.713, 7.978, 24.302], [6.224, 9.428, 17.254], [1.034, 6.426, 19.285], [5.375, 6.232, 23.192], [6.49, 4.482, 22.902], [7.961, 7.98, 24.294], [5.091, 7.958, 19.217], [6.451, 2.763, 19.459], [3.966, 0.982, 22.715], [7.568, 7.959, 19.098], [6.814, 6.232, 24.718], [4.007, 9.734, 24.672], [8.93, 7.988, 20.596], [3.965, 7.985, 22.715], [3.704, 7.979, 20.58], [7.963, 0.982, 24.292], [1.242, 0.98, 22.911], [0.129, 9.729, 23.196], [10.366, 6.308, 21.02], [9.029, 4.501, 20.556], [2.575, 9.756, 20.89], [5.376, 2.731, 23.193], [9.075, 1.243, 12.786], [0.096, 4.515, 19.212], [10.37, 2.687, 21.011], [1.24, 4.482, 22.915], [1.566, 6.229, 24.733], [4.009, 6.232, 24.669], [10.367, 0.939, 19.077], [6.814, 9.732, 24.72], [5.18, 4.484, 19.097], [2.582, 2.723, 20.766], [9.211, 4.487, 22.71], [3.962, 4.485, 22.712], [9.255, 6.23, 24.674], [7.859, 2.766, 20.893], [1.242, 7.976, 22.913], [6.414, 9.737, 19.313], [5.375, 9.732, 23.196], [6.408, 6.266, 19.371], [7.856, 9.756, 20.82], [6.491, 7.982, 22.903], [8.391, 4.89, 14.782], [1.928, 4.993, 12.199], [8.22, 0.479, 14.803], [3.796, 0.136, 17.206], [9.091, 5.62, 15.352], [7.564, 1.047, 19.04], [1.425, 0.54, 14.958], [2.552, 3.488, 14.482], [2.664, 4.01, 18.681], [1.946, 4.343, 17.624], [7.654, 4.469, 18.995], [5.547, 8.428, 16.75], [5.093, 1.093, 19.07], [8.639, 0.867, 13.794], [2.311, 8.09, 19.01], [1.177, 10.111, 15.603], [3.301, 2.798, 15.028], [1.312, 3.398, 17.108], [3.588, 6.597, 16.097], [1.855, 5.602, 17.354], [2.358, 0.886, 18.93]]}, "structure_after_r2SCAN": {"cell_angstrom": [10.5, 10.5, 30.0], "elements": "O O O O O Si Si O O O O O O O Si O O Si O O O Si Si Si Si O O Si O O O Si O Si O O O O O O O Si O O O Si O Si O O Si Si O O Si O Si O O Si Si O O O Si O Si O O Si O Si O O O O Hf Hf O Hf Hf O O O O O O O O Hf O O Hf Hf O Hf O Hf Hf O O O Hf O Hf Hf O Hf O Hf O O O O Hf O Hf Hf O Hf O Hf O Hf O O O O O O O O O O O O O O O Hf Hf Hf O O O O O Ag C O O O O C O C O C O C C O Ag O O", "tags": "000100001100000111100001011101001111100100100110101111101101001110011110211212212211111222212122211111211222112122121222111211122212112221212112111111111111111111111", "positions_angstrom": [[8.595, 2.858, 5.267], [7.49, 2.323, 7.578], [4.572, 2.184, 7.862], [3.999, 5.91, 13.67], [8.938, 7.068, 8.519], [7.246, 3.088, 6.168], [4.482, 1.883, 6.273], [7.182, 4.684, 6.451], [7.262, 3.641, 11.753], [4.82, 10.302, 10.141], [0.291, 10.341, 7.932], [3.583, 8.041, 5.815], [9.866, 8.601, 6.226], [5.073, 6.066, 6.38], [10.054, 2.414, 5.87], [9.958, 4.492, 11.633], [4.513, 3.794, 12.29], [3.951, 2.694, 9.264], [2.941, 1.374, 9.495], [5.875, 2.416, 5.588], [7.478, 7.368, 6.417], [3.532, 6.531, 6.419], [8.811, 2.454, 8.5], [4.566, 7.131, 12.719], [6.568, 6.095, 6.954], [8.694, 3.704, 9.489], [3.439, 8.292, 12.755], [5.057, 0.206, 11.731], [2.935, 6.519, 7.94], [3.37, 4.219, 9.656], [10.207, 0.818, 5.532], [3.209, 9.513, 6.403], [4.202, 6.28, 11.328], [10.18, 8.615, 11.702], [0.939, 9.371, 12.491], [3.523, 0.206, 12.372], [9.004, 1.14, 9.42], [2.65, 5.409, 5.606], [6.499, 6.269, 8.575], [5.361, 2.774, 10.07], [4.184, 0.282, 6.028], [2.167, 3.931, 6.147], [1.105, 5.68, 9.782], [8.343, 9.506, 8.044], [10.048, 2.59, 7.48], [7.656, 6.858, 9.54], [5.718, 1.575, 12.26], [9.527, 10.202, 8.942], [8.03, 5.869, 10.729], [0.786, 3.398, 5.443], [3.572, 5.088, 12.284], [2.524, 9.435, 12.052], [9.951, 9.316, 10.246], [2.421, 9.367, 10.429], [0.662, 5.56, 11.356], [2.064, 4.099, 7.781], [3.334, 10.243, 9.408], [4.673, 7.938, 15.648], [1.741, 9.798, 5.808], [8.485, 4.346, 10.949], [8.673, 8.107, 7.25], [3.147, 9.31, 8.005], [0.177, 7.064, 11.694], [6.176, 7.357, 12.772], [7.122, 8.436, 11.966], [3.262, 2.797, 5.742], [2.335, 5.307, 8.852], [7.146, 8.158, 10.355], [6.239, 9.742, 12.239], [5.759, 3.03, 11.603], [8.693, 8.602, 12.431], [0.245, 10.005, 6.342], [4.036, 2.258, 24.133], [5.164, 2.253, 20.505], [5.127, 5.722, 20.492], [1.595, 2.257, 24.194], [8.984, 0.514, 20.052], [2.744, 4.006, 23.768], [9.244, 7.506, 22.18], [1.149, 9.249, 18.909], [0.156, 5.756, 22.67], [9.285, 9.261, 24.13], [0.843, 9.205, 16.404], [2.603, 5.626, 20.025], [10.401, 9.264, 20.517], [5.141, 9.321, 20.488], [9.179, 5.614, 16.246], [9.284, 2.261, 24.132], [6.843, 2.258, 24.187], [2.743, 0.506, 23.767], [6.524, 0.509, 22.369], [10.334, 7.544, 18.564], [7.99, 4.008, 23.761], [3.84, 3.978, 20.032], [1.595, 9.255, 24.192], [0.158, 2.258, 22.664], [9.247, 0.514, 22.176], [1.122, 2.106, 18.831], [3.774, 0.485, 20.026], [7.86, 5.711, 20.284], [3.879, 1.483, 15.256], [6.14, 6.523, 16.59], [2.744, 7.505, 23.77], [6.377, 8.791, 16.734], [1.03, 5.92, 18.785], [5.406, 5.759, 22.66], [6.52, 4.009, 22.37], [7.991, 7.507, 23.762], [5.087, 7.53, 18.692], [6.475, 2.281, 18.914], [3.996, 0.509, 22.182], [7.589, 7.511, 18.633], [6.844, 5.759, 24.185], [4.037, 9.261, 24.139], [8.962, 7.51, 20.089], [3.995, 7.512, 22.183], [3.713, 7.49, 20.055], [7.993, 0.509, 23.759], [1.272, 0.507, 22.378], [0.159, 9.256, 22.663], [10.39, 5.833, 20.506], [9.023, 4.02, 20.035], [2.601, 9.268, 20.328], [5.406, 2.258, 22.661], [9.049, 1.279, 12.695], [0.087, 4.022, 18.725], [10.394, 2.192, 20.492], [1.27, 4.009, 22.382], [1.597, 5.756, 24.2], [4.04, 5.759, 24.136], [10.378, 0.472, 18.543], [6.845, 9.259, 24.188], [5.18, 3.998, 18.551], [2.619, 2.258, 20.207], [9.241, 4.014, 22.177], [3.993, 4.012, 22.18], [9.285, 5.758, 24.141], [7.871, 2.288, 20.353], [1.272, 7.502, 22.381], [6.462, 9.262, 18.835], [5.406, 9.259, 22.664], [6.426, 5.799, 18.786], [7.878, 9.295, 20.33], [6.522, 7.509, 22.371], [7.89, 3.973, 15.232], [1.96, 5.0, 12.154], [8.137, 0.815, 14.777], [3.963, -0.616, 16.744], [8.528, 4.79, 15.756], [7.59, 0.558, 18.515], [0.786, 0.532, 14.955], [2.518, 2.936, 14.063], [2.636, 3.585, 18.088], [1.836, 3.838, 17.084], [7.665, 3.976, 18.443], [5.762, 7.722, 16.335], [5.105, 0.577, 18.503], [8.585, 1.056, 13.738], [2.323, 7.579, 18.459], [0.803, 10.135, 15.685], [3.192, 2.204, 14.655], [1.205, 2.855, 16.624], [3.39, 6.212, 16.11], [1.642, 5.08, 16.769], [2.379, 0.403, 18.392]]}, "run_times": ["melt and quench of 2 cells with the learned potential PET-MAD, 64 runs (165 atoms): 2,186 to 5,695 s each on 4 vCPUs (AMD EPYC, Intel Xeon).", "r²SCAN relaxation, 126 runs (165 atoms): 220 to 1,682 s each on 16 vCPUs (AMD EPYC, Intel Xeon).", "HSE06 single point, 4 runs (165 atoms): 579 to 944 s each on 16 vCPUs (AMD EPYC, Intel Xeon)."]}